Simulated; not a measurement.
{"formula": "Cs2CoTeO6", "space_group": "C2/m", "property": "electric field gradients and quadrupole couplings", "method": {"name": "r²SCAN+U (U = 2.3 eV on Co)", "program": "dft", "known_error": "In our tests on 74 crystals, none a known magnet or with a U, 83 quadrupole couplings lay typically 10% from the measured ones, but small ones can be far off, and in four salts with nearly degenerate d orbitals Fe's Mössbauer splittings were mostly 1.6 to 3 times too large."}, "notes": ["The gradients are for atoms at rest. Vzz is the tensor's principal value of largest size. A coupling is the size of eQVzz/h, for the isotope's tabulated quadrupole moment Q (Stone, IAEA, INDC(NDS)-0833, 2021). A site's number counts its element's sites in the structure's order.", "Spin–orbit coupling is left out, which can move the gradients at and beside Te. In our tests it moved some heavy elements' by next to nothing, and Bi's in Bi₂Se₃ by over half.", "The gradients are those of the magnetic state, whose order, uneven filling of the orbitals or slight distortion can give a site a gradient or an asymmetry that the structure's symmetry forbids. Where it makes a site's atoms differ, the largest is given. An NQR line leaves out the hyperfine field of that order, which would split it.", "The remaining notes are on the crystal's structure and ground state.", "In our tests on oxides, the gap in r²SCAN with a U missed measured ones by 0.5 eV on average, and was about as often too wide as too narrow.", "r²SCAN+U can choose the wrong magnetic order, or give one to a crystal that really has none.", "With a U, an order of the d orbitals can distort a crystal far more than it really does."], "caution": "Some of these results are doubtful; see the notes after them.", "values": {"sites": {"Cs": {"Vzz_1e21_V_per_m2": 6.09, "asymmetry": 0.14, "isotope": "133Cs", "quadrupole_coupling_size_MHz": 0.505, "highest_NQR_line_MHz": 0.108}, "Co": {"Vzz_1e21_V_per_m2": -11.9, "asymmetry": 0.94, "Vzz_axis": "at 67° to its shortest bond (to O)", "isotope": "59Co", "quadrupole_coupling_size_MHz": 121, "highest_NQR_line_MHz": 23.5}, "Te": {"Vzz_1e21_V_per_m2": -5.94, "asymmetry": 0.02}, "O1": {"Vzz_1e21_V_per_m2": -13.1, "asymmetry": 0.3, "isotope": "17O", "quadrupole_coupling_size_MHz": 8.1, "highest_NQR_line_MHz": 2.39}, "O2": {"Vzz_1e21_V_per_m2": -11.8, "asymmetry": 0.32, "isotope": "17O", "quadrupole_coupling_size_MHz": 7.33, "highest_NQR_line_MHz": 2.16}}}, "structure": {"cell": {"a": 11.197, "b": 6.448, "c": 5.097, "beta": 90.1}, "sites": [["Cs", "4i", 0.3327, 0, 0.7993], ["Co", "2a", 0, 0, 0], ["Te", "2c", 0, 0, 0.5], ["O", "4i", 0.1298, 0, 0.2517], ["O", "8j", 0.0639, 0.1938, 0.758]], "relaxed_in": "r²SCAN+U (U = 2.3 eV on Co)", "starting_structure": "a calculated one from the Alexandria database"}, "ground_state": {"method": "r²SCAN+U", "program": "dft", "energy_above_hull_meV_per_atom": 41, "magnetic_order": "ferromagnetic", "kind_of_order_is_decided_in_this_method": false}, "notes_on_the_results": {"notes": ["By Löwdin's projections, Co's d orbitals hold 7.12 electrons, and dxy + dx²−y² − (dxz + dyz)/2 − dz² is −0.42, with z along the axis of Vzz. These counts move charge from anions to cations, so they compare only between sites with like neighbours, and to about 0.03 electron. A positive imbalance makes Vzz more positive, but uneven p orbitals, which aren't counted, often outweigh it.", "Where the asymmetry is near 1, Vzz's sign and axis say little.", "The remaining notes are on the crystal's structure and ground state.", "The crystal's structure is within 0.1 Å of space group P-3m1.", "The crystal's relaxation began in space group P-3m1 with 10 atoms in the primitive cell, and didn't keep that symmetry.", "The magnetic order is undecided, since the lowest states are too close to rank with confidence.", "The electrons with a U may settle in several states, and this is the lowest that a search found in this cell."]}, "run_times": {"this_property": ["r²SCAN+U single point with electric field gradients (10 atoms, 216 k-points, spin-polarised): 35 s on 16 vCPUs (Intel Xeon).", "r²SCAN+U single point (10 atoms, 216 k-points, spin-polarised): 23 s on 16 vCPUs (AMD EPYC).", "Together these used 15 vCPU-minutes."]}}